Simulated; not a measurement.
{"formula": "MgZnTe2", "space_group": "Pmn2_1", "property": "electronic permittivity and Born charges", "method": {"name": "HSE06 perturbation theory, with the ions held, on the structure from r²SCAN+rVV10", "program": "dft", "known_error": "In our tests of HSE06 on 19 crystals without moments, the electronic permittivity was typically 2% from the measured one, and at worst 35% too low."}, "notes": ["The indices and the reflectance, at normal incidence, hold well below the gap and above the vibrations, and the polarisability is by Clausius and Mossotti's relation. A single permittivity is a mean over directions, and the single index and the reflectance follow from the mean electronic permittivity. The principal indices are listed lowest first, and the birefringence is their spread.", "Tensors have x along a and y in the plane of a and b, and a Born tensor is that of the atom at its site's listed position, with a row for each direction of the field. An element's sites are numbered in the structure's order.", "The structure's stability wasn't tested in HSE06.", "The values leave out spin–orbit coupling.", "The remaining notes are on the crystal's structure and ground state.", "The gap in r²SCAN+rVV10 is typically 20 to 30% too narrow, by our tests.", "With spin–orbit coupling a gap in r²SCAN+rVV10 is usually too narrow, so it needn't be nearer the real one than the gap without."], "caution": "Some of these results are doubtful; see the notes after them.", "values": {"electronic_permittivity": 6.06, "refractive_index": 2.46, "principal_refractive_indices": [2.451, 2.459, 2.476], "birefringence": 0.025, "reflectance_below_the_gap": 0.178, "electronic_polarisability_Å3_per_formula_unit": 18.4, "electronic_permittivity_tensor": [[6.13, 0, 0], [0, 6.01, 0], [0, 0, 6.05]], "born_charges_e": [{"site": "Mg", "mean": 1.94, "tensor": [[1.82, 0, 0], [0, 2.03, -0.13], [0, 0.14, 1.97]]}, {"site": "Zn", "mean": 2.03, "tensor": [[2.15, 0, 0], [0, 1.95, 0.09], [0, -0.14, 1.98]]}, {"site": "Te1", "mean": -1.97, "tensor": [[-2.12, 0, 0], [0, -1.82, 0.07], [0, -0.04, -1.96]]}, {"site": "Te2", "mean": -2.0, "tensor": [[-1.85, 0, 0], [0, -2.16, -0.09], [0, -0.01, -1.99]]}]}, "structure": {"cell": {"a": 4.408, "b": 8.892, "c": 6.26}, "sites": [["Mg", "2a", 0, 0.1315, 0], ["Zn", "2a", 0, 0.6169, 0.0024], ["Te", "2a", 0, 0.3843, 0.2641], ["Te", "2a", 0, 0.8656, 0.2341]], "relaxed_in": "r²SCAN+rVV10", "starting_structure": "a calculated one from the Alexandria database"}, "ground_state": {"method": "r²SCAN+rVV10", "program": "dft", "energy_above_hull_meV_per_atom": 15, "magnetic_order": "none"}, "notes_on_the_results": {"notes": ["Those differ slightly, which adds to the error of any difference between the runs, and can by itself fail a check.", "The field's first k-mesh was too coarse, so HSE06's response is from a finer one."]}, "run_times": {"this_property": ["HSE06 single point (8 atoms, 16 k-points): 9 s on 16 vCPUs (AMD EPYC).", "HSE06 DFPT permittivity and Born charges with their ground state (8 atoms, 16 k-points): 7.4 min on 16 vCPUs (AMD EPYC).", "r²SCAN DFPT permittivity and Born charges with their ground state (8 atoms, 16 k-points): 94 s on 4 vCPUs (Intel Xeon).", "r²SCAN DFPT permittivity and Born charges with their ground state (8 atoms, 72 k-points, 192-point k-mesh for the density and further k-points of its own for the field's response): 47 s on 16 vCPUs (AMD EPYC).", "HSE06 DFPT permittivity and Born charges with their ground state (8 atoms, 108 k-points, further k-points of its own for the field's response): 3.3 min on 32 vCPUs (Intel Xeon).", "Together these used 4.1 vCPU-hours."]}}